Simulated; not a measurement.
{"formula": "Rb2SnTe3", "space_group": "P-1", "property": "relaxed structure and formation energy", "method": {"name": "r²SCAN+rVV10", "program": "dft"}, "notes": ["A learned potential took the relaxation's first steps, and DFT finished it. No distortion of lower symmetry was looked for, except any that an order of spins or orbitals brings, so the crystal may be unstable against one.", "The values with spin–orbit coupling rest on a further run, with no atom moved. All the others leave it out.", "The hull is built from a list of measured and predicted phases of these elements, in the same method. Most of those were relaxed by a learned potential and then loosely by DFT, which in a few left the potential's cell as it was.", "A label such as Rb1 counts that element's sites, in the structure's order.", "The formation energy is relative to bcc Rb, grey Sn and trigonal Te.", "The gap in r²SCAN+rVV10 is typically 20 to 30% too narrow, by our tests.", "With spin–orbit coupling a gap in r²SCAN+rVV10 is usually too narrow, so it needn't be nearer the real one than the gap without."], "values": {"formation_energy_eV_per_atom": -0.827, "energy_above_hull_meV_per_atom": 21, "cohesive_energy_eV_per_atom": 2.93, "band_gap_eV": 1.34, "gap_is_direct": false, "least_direct_gap_eV": 1.51, "density_g_per_cm3": 4.38, "volume_Å3_per_atom": 42.48, "magnetic_order": "none", "formation_energy_with_spin_orbit_eV_per_atom": -0.825, "band_gap_with_spin_orbit_eV": 1.19, "least_direct_gap_with_spin_orbit_eV": 1.43, "dimensions_of_bonding": 3, "is_polar": false, "nearest_neighbours_Å": {"Sn–Te": 2.7, "Rb–Te": 3.66}, "neighbours": {"Rb1": "6 Te at 3.67 to 3.79 Å [RbTe₆ octahedron, angles 75 to 113°]", "Rb2": "7 Te at 3.66 to 4.14 Å [1 more Te at 4.74 Å]", "Sn": "4 Te at 2.70 to 2.85 Å [SnTe₄ tetrahedron, angles 94 to 120°]", "Te1": "1 Sn at 2.70 Å and 5 Rb at 3.67 to 3.82 Å", "Te2": "2 Sn at 2.82 and 2.85 Å (86° apart) and 3 Rb (1 at 3.72, 1 at 3.82 and 1 at 4.14 Å)", "Te3": "1 Sn at 2.71 Å and 5 Rb at 3.66 to 3.79 Å"}, "shortest_distances_of_other_pairs_Å": {"Sn–Sn": 3.88}, "lowest_mixture_of_other_formulas": [{"formula": "Rb3SnTe3", "space_group": "C2/c", "share_of_atoms": 0.583, "formation_energy_eV_per_atom": -1.012, "structure_is_by_analogy": true}, {"formula": "Rb2SnTe5", "space_group": "I4/mcm", "share_of_atoms": 0.333, "formation_energy_eV_per_atom": -0.661, "structure_is_from": "the Materials Project"}, {"formula": "SnTe", "space_group": "Fm-3m", "share_of_atoms": 0.083, "formation_energy_eV_per_atom": -0.283, "structure_is_from": "the Materials Project"}], "energy_above_that_mixture_meV_per_atom": 7}, "structure": {"cell": {"a": 7.478, "b": 8.1, "c": 9.595, "alpha": 74.25, "beta": 74.85, "gamma": 67.88}, "sites": [["Rb", "2i", 0.1191, 0.2042, 0.1014], ["Rb", "2i", 0.3691, 0.5195, 0.3194], ["Sn", "2i", 0.351, 0.0615, 0.6883], ["Te", "2i", 0.1448, 0.4103, 0.7091], ["Te", "2i", 0.2675, 0.9496, 0.4616], ["Te", "2i", 0.3638, 0.7973, 0.9325]], "relaxed_in": "r²SCAN+rVV10", "before_relaxation": {"source": "a calculated one from the Alexandria database", "space_group": "P-1", "cell": {"a": 7.616, "b": 8.418, "c": 9.862, "alpha": 75.25, "beta": 74.18, "gamma": 67.6}, "sites": [["Rb", "2i", 0.124, 0.2025, 0.0979], ["Rb", "2i", 0.359, 0.5236, 0.3213], ["Sn", "2i", 0.354, 0.0602, 0.6855], ["Te", "2i", 0.1558, 0.4009, 0.712], ["Te", "2i", 0.2633, 0.957, 0.4628], ["Te", "2i", 0.3617, 0.8048, 0.9214]]}}, "notes_on_the_results": {"notes": ["Through its 4 Te, Sn shares an edge with 1 Sn. That count leaves out Rb.", "The crystal lies 21 meV per atom above another structure of this formula, one built by analogy with a form of K₂SnTe₃, in space group Cmce. That structure has a formation energy of −0.848 eV per atom and 38.6 Å³ per atom, and is listed with 24 atoms in its primitive cell. On its own mesh of k-points, that structure's gap is 1.3 eV in r²SCAN+rVV10.", "No moments survive from a start with parallel spins.", "The band gap is indirect, from Γ to a point near k = (0.28, 0.45, −0.01). The least direct gap lies at a point near k = (0.28, 0.4, −0.22). Here k is in the reciprocal axes of the conventional cell."], "on_the_method": {"known_error": "On compounds with a large volume per atom in our tests, it missed measured formation enthalpies by 0.06 eV per atom and volumes by 1.7% on average. Its competing phases and elements may have used any of our builds. Put on one zero, their energies agreed within 0.13 meV per atom in nine of ten, but about one magnetic run in fifty ended in another state."}}, "run_times": {"relaxation_and_ground_state": ["The learned potential PET-MAD, first guess at the structure, which DFT may not use (12 atoms): 11 s on 4 vCPUs (AMD EPYC).", "r²SCAN+rVV10 single point (12 atoms, 3×3×3 k-mesh, spin-polarised): 12 s on 16 vCPUs (AMD EPYC).", "r²SCAN+rVV10 single point (12 atoms, 12 k-points): 12 s on 4 vCPUs (AMD EPYC).", "r²SCAN+rVV10 relaxation, 2 runs (12 atoms): 16 s (90 k-points, 2 steps) and 19 s (3×3×3 k-mesh, 9 steps) on 16 vCPUs.", "r²SCAN+rVV10 single point with band energies, 3 runs (12 atoms, 3×3×3 k-mesh): from 7 s (bands at 15 k-points) to 24 s (bands at 93 k-points) on 16 vCPUs, summing to 40 s.", "r²SCAN+rVV10+SOC single point with band energies, 2 runs (12 atoms, 12 k-points): 16 s (bands at 16 k-points) and 18 s (with a search for the band edges over many further k-points) on 16 vCPUs (AMD EPYC).", "Together these used 34 vCPU-minutes."]}}